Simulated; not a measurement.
{"formula": "Sc4Pd2ZnIn", "space_group": "R-3m", "property": "plasma frequency and Fermi velocity", "method": {"name": "r²SCAN", "program": "The DFT code and BoltzTraP2 26.3.1", "known_error": "In our tests on 28 metals, its plasma frequencies missed the measured ones by 13% in the median and were mostly too high, most of all in the magnets Fe and FeSn, at 1.7 and 2.6 times the measured."}, "notes": ["BoltzTraP2 interpolated the bands from 396 irreducible k-points. The sums over the Fermi surface are at 300 K, without spin–orbit coupling. The plasma frequency is Drude's, unscreened. All electrons are taken to have one mean free path λ, which isn't calculated. Correlations that make electrons heavier are left out."], "structure": {"cell": {"a": 4.767, "c": 23.356}, "sites": [["Sc", "6c", 0, 0, 0.1201], ["Sc", "6c", 0, 0, 0.3707], ["Pd", "6c", 0, 0, 0.2481], ["Zn", "3a", 0, 0, 0], ["In", "3b", 0, 0, 0.5]], "relaxed_in": "r²SCAN", "starting_structure": "a calculated one from the Alexandria database"}, "values": {"plasma_frequency_eV": 4.71, "rms_fermi_velocity_1e5_m_per_s": 5.14, "resistivity_times_mean_free_path_1e-16_ohm_m2": 11.7, "lowest_plasma_frequency_eV": 4.7, "highest_plasma_frequency_eV": 4.75, "resistivity_times_mean_free_path_along_best_axis_1e-16_ohm_m2": 11.4, "resistivity_times_mean_free_path_along_worst_axis_1e-16_ohm_m2": 11.8}, "ground_state": {"method": "r²SCAN", "program": "dft", "energy_above_hull_meV_per_atom": 52, "magnetic_order": "none"}, "notes_on_the_results": {"notes": ["The plasma frequency is 4.70 eV in the ab plane and 4.75 along c, with a root mean square of 4.71. On their own k-mesh, these sums have 0.62 states per eV and atom at the Fermi level.", "The resistivity times λ is 11.8 × 10⁻¹⁶ Ω m² in the ab plane and 11.4 along c, with a harmonic mean of 11.7."]}, "run_times": {"this_property": ["r²SCAN single point with band energies, 2 runs (8 atoms, 256 k-points): 12 s (bands at 58 k-points) and 18 s (bands at 144 k-points) on 4 vCPUs (AMD EPYC).", "r²SCAN single point with band energies, 3 runs (8 atoms, 256 k-points): from 11 s (bands at 396 k-points) to 17 s (bands at 320 k-points) on 16 vCPUs (AMD EPYC), summing to 40 s.", "BoltzTraP2, band interpolation and Boltzmann transport, 3 runs (8 atoms, 6 bands): from 7 s (58 irreducible k-points) to 8 s (144 irreducible k-points) on 4 vCPUs (AMD EPYC), summing to 22 s.", "Together these used 14 vCPU-minutes."]}}